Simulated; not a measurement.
{"formula": "PHSF2", "space_group": "P2_1/c", "property": "electric field gradients and quadrupole couplings", "method": {"name": "r²SCAN+rVV10", "program": "dft", "known_error": "In our tests on 74 crystals, 83 quadrupole couplings of various elements lay typically 10% from the measured ones, and within 25% four times in five, though small ones can be far off."}, "notes": ["The gradients are for atoms at rest. Vzz is the tensor's principal value of largest size. A coupling is the size of eQVzz/h, for the isotope's tabulated quadrupole moment Q (Stone, IAEA, INDC(NDS)-0833, 2021). A site's number counts its element's sites in the structure's order.", "Our tests had no ²H.", "The remaining notes are on the crystal's structure and ground state.", "In a crystal of molecules, the gap in r²SCAN+rVV10 was typically 35 to 45% narrower than by G₀W₀ in our tests."], "structure": {"cell": {"a": 9.196, "b": 4.204, "c": 8.266, "beta": 98.95}, "sites": [["P", "4e", 0.2238, 0.0258, 0.4184], ["H", "4e", 0.262, 0.6996, 0.0415], ["S", "4e", 0.3732, 0.2514, 0.8321], ["F", "4e", 0.1109, 0.2367, 0.4921], ["F", "4e", 0.1128, 0.6624, 0.792]], "relaxed_in": "r²SCAN+rVV10", "starting_structure": "a calculated one from the Materials Project"}, "values": {"sites": {"P": {"Vzz_1e21_V_per_m2": -11.0, "asymmetry": 0.62}, "H": {"Vzz_1e21_V_per_m2": 1.69, "asymmetry": 0.01, "isotope": "2H", "quadrupole_coupling_size_MHz": 0.117, "highest_NQR_line_MHz": 0.088}, "S": {"Vzz_1e21_V_per_m2": 16.3, "asymmetry": 0.15, "Vzz_axis": "towards a neighbouring P", "isotope": "33S", "quadrupole_coupling_size_MHz": 27.3, "highest_NQR_line_MHz": 13.7}, "F1": {"Vzz_1e21_V_per_m2": 17.1, "asymmetry": 0.04}, "F2": {"Vzz_1e21_V_per_m2": 17.1, "asymmetry": 0.06}}}, "ground_state": {"method": "r²SCAN+rVV10", "program": "dft", "energy_above_hull_meV_per_atom": 15, "magnetic_order": "none"}, "notes_on_the_results": {"notes": ["By Löwdin's projections, S's p orbital along the axis of Vzz holds 1.19 electrons, and the two across it 1.70 each on average. These counts move charge from anions to cations, so they compare only between sites with like neighbours, and to about 0.03 electron. In our tests such counts followed large changes of a gradient, but not always those of about 10%."]}, "run_times": {"this_property": ["r²SCAN+rVV10 single point with electric field gradients (20 atoms, 120 k-points): 9 s on 16 vCPUs (AMD EPYC).", "r²SCAN+rVV10 single point (20 atoms, 120 k-points): 9 s on 16 vCPUs (AMD EPYC).", "Together these used 4.8 vCPU-minutes."]}}